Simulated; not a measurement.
{"formula": "U2ReSi3", "space_group": "P6_3/mmc", "property": "magnetic ground state among collinear orders", "method": {"name": "r²SCAN", "program": "dft", "known_error": "On compounds of Ce, Yb and the actinides in our tests, it told rightly whether a magnet has a net moment or is an antiferromagnet in 29 of 41, and gave moments to 30 of 43 that have no magnetic order. Its competing phases and elements may have used any of our builds. Put on one zero, their energies agreed within 0.13 meV per atom in nine of ten, but about one magnetic run in fifty ended in another state."}, "notes": ["The moments are spins alone, and a site's is that within a sphere whose radius is about 0.4 of its atom's shortest bond.", "The values with spin–orbit coupling rest on a further run, with no atom moved and the spins started along c. All the others leave it out. A small change in an actinide's spin doesn't show that the coupling matters little.", "The polarisation is averaged over about 0.1 eV.", "A partly filled 5f shell has several states in r²SCAN, and a calculation can end in one that is up to 0.1 eV per atom above the lowest, with another gap and another ranking of the magnetic orders. In our tests, r²SCAN's volumes for metals with moments on uranium ran from 4% too small to 7% too large.", "The moments on uranium are the spins alone, without the orbital moment, which opposes the spin and is usually as large or larger. The real moments on uranium, and their order, may be quite different, and in many such metals they vanish.", "DFT can miss strong correlation in the 5f bands of uranium, so the real states at the Fermi level may be quite different.", "r²SCAN can give a metal moments that are too large, or that the real one lacks, and can choose the wrong order."], "caution": "Some of these results are doubtful; see the notes after them.", "values": {"magnetic_order": "ferromagnetic", "kind_of_order_is_decided_in_this_method": true, "net_moment_μB_per_formula_unit": 2.98, "magnetisation_T": 0.35, "site_moments_μB": {"U": 1.17, "Re": -0.11}, "spin_polarisation_at_fermi_level_percent": 81, "with_spin_orbit": {"sizes_of_spin_moments_μB": {"U": 1.05}, "net_spin_moment_μB_per_formula_unit": 2.82}, "without_it_on_the_same_k_points": {"sizes_of_spin_moments_μB": {"U": 1.18}, "net_spin_moment_μB_per_formula_unit": 2.99}, "list_of_orders": [{"order": "parallel spins", "energy_meV_per_magnetic_atom": 0}, {"order": "spins opposed in none of the U–U pairs at 2.53 Å, 1/3 at 3.44 Å and 2/3 at 6.37 Å", "energy_meV_per_magnetic_atom": 8.3}, {"order": "spins opposed in none of the U–U pairs at 2.53 Å, 1/3 at 3.44 Å and all at 6.37 Å", "energy_meV_per_magnetic_atom": 9.1}, {"order": "spins opposed in none of the U–U pairs at 2.53 Å, 2/3 at 3.44 Å and none at 6.37 Å", "energy_meV_per_magnetic_atom": 33}, {"order": "spins opposed in all of the U–U pairs at 2.53 Å, 1/3 at 3.44 Å and all at 6.37 Å", "energy_meV_per_magnetic_atom": 59}]}, "structure": {"cell": {"a": 5.366, "c": 8.05}, "sites": [["U", "4f", "1/3", "2/3", 0.0927], ["Re", "2a", 0, 0, 0], ["Si", "6h", 0.8315, 0.663, 0.25]], "relaxed_in": "r²SCAN", "starting_structure": "a calculated one from the Alexandria database"}, "ground_state": {"method": "r²SCAN", "program": "dft", "energy_above_hull_meV_per_atom": 33}, "notes_on_the_results": {"notes": ["By their coarse meshes of k-points, the list's energies can be several meV off.", "This is the lowest state found from ten collinear starts. The list's distances and energies, per U, are from rougher runs with fewer k-points, on the structure relaxed from parallel spins. With the two compared states relaxed and with the full k-points, the best other state of short period (spins opposed in none of the pairs at 2.53 Å, 1/3 at 3.44 Å and all at 6.37 Å) lies 8.4 meV per U higher. An order that turns over less often, as with two layers up and two down, or unevenly, as with one spin in four, lies closer to parallel spins, at +5.1 meV per U with the full k-points, but isn't counted as the best other state. The list leaves out further states, from +42 up.", "Spin–orbit coupling takes the ground state's density of states at the Fermi level from 1.05 to 1.27 per eV per atom. So large a change may come from a sharp peak, and is then unreliable."]}}